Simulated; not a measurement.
{"formula": "Cr2Al", "space_group": "I4/mmm", "property": "magnetic ground state among collinear orders", "method": {"name": "r²SCAN", "program": "dft", "known_error": "On metals of V to Ni other than oxides and halides in our tests, it told rightly whether a magnet has a net moment or is an antiferromagnet in 82 of 96, made strong magnets' net moments 14% too large on average, and gave moments to 13 of 22 that have no magnetic order."}, "notes": ["The moments are spins alone, and a site's is that within a sphere whose radius is about 0.4 of its atom's shortest bond.", "r²SCAN puts the magnetic metals Cr, Fe and Co too low in energy beside many of their compounds, so one that has been made can seem unstable, most of all where that element is among its competing phases.", "r²SCAN can give a metal moments that are too large, or that the real one lacks, and can choose the wrong order."], "caution": "Some of these results are doubtful; see the notes after them.", "structure": {"cell": {"a": 3.01, "c": 8.852}, "sites": [["Cr", "4e", 0, 0, 0.3253], ["Al", "2a", 0, 0, 0]], "relaxed_in": "r²SCAN", "starting_structure": "a calculated one from the Materials Project"}, "values": {"magnetic_order": "antiferromagnetic", "kind_of_order_is_decided_in_this_method": true, "net_moment_μB_per_formula_unit": 0.0, "site_moments_μB": {"Cr": [2.38, -2.38], "Al": [0.08, -0.08]}, "list_of_orders": [{"order": "the ground state's order (spins opposed in all of the Cr–Cr pairs at 2.51 Å and none at 3.09 Å)", "energy_meV_per_magnetic_atom": -460}, {"order": "spins opposed in all of the Cr–Cr pairs at 2.51 Å and all at 3.09 Å", "energy_meV_per_magnetic_atom": -235}, {"order": "spins opposed in half of the Cr–Cr pairs at 2.51 Å and all at 3.09 Å", "energy_meV_per_magnetic_atom": -126}, {"order": "spins opposed in half of the Cr–Cr pairs at 2.51 Å and none at 3.09 Å (0.8 μB on Cr)", "energy_meV_per_magnetic_atom": -10.1}, {"order": "parallel spins (0.4 μB on Cr)", "energy_meV_per_magnetic_atom": 0}]}, "measured": ["The measured magnetic order is antiferromagnetic, with nearest Cr moments antiparallel, but parallel across Al planes, at 298 K, by neutron diffraction, on a powder (Zhao et al., arXiv:2201.07356, 2022).", "A real order can be non-collinear, or repeat over a longer distance than any of the few arrangements that are calculated."], "ground_state": {"method": "r²SCAN", "program": "dft", "energy_above_hull_meV_per_atom": 15}, "notes_on_the_results": {"notes": ["By their coarse meshes of k-points, the list's energies can be several meV off.", "Spins are opposed in all of the Cr–Cr pairs at 2.51 Å and in none at 3.01 Å. The spins form alternating (100) layers, 1.5 Å apart.", "This is the lowest state found from 21 collinear starts. The list's distances and energies, per Cr, are from rougher runs with fewer k-points, on one structure close to the final one. With the two compared states relaxed and with the full k-points, this state lies 279 meV per Cr below the state without moments."]}}